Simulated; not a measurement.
{"formula": "GeSe", "space_group": "R3m", "property": "effective masses", "method": {"name": "r²SCAN without spin–orbit coupling or phonons, as the bare bands' conductivity masses, averaged over each edge's carriers at 300 K", "program": "The DFT code and BoltzTraP2 26.3.1", "known_error": "In our tests against HSE06 with spin–orbit coupling, r²SCAN's mean masses were 8% off for the electrons of 12 semiconductors and 13% off for the holes of nine, which were mostly too light."}, "notes": ["A carrier's mass is the harmonic mean over directions.", "The distance to the next band is the least at one k-point, among the states within 0.1 eV of the edge.", "Coordinates of k are in the reciprocal axes of the conventional cell."], "caution": "The crystal's structure or ground state is in some doubt; see the notes after the results.", "structure": {"cell": {"a": 3.914, "c": 10.776}, "sites": [["Ge", "3a", 0, 0, 0], ["Se", "3a", 0, 0, 0.4569]], "relaxed_in": "r²SCAN", "starting_structure": "a calculated one from the Alexandria database"}, "values": {"electron_mass_mₑ": 0.24, "electron_masses_by_direction_mₑ": {"in the ab plane": 0.32, "along c": 0.16}, "electron_density_of_states_mass_mₑ": 0.59, "effective_density_of_conduction_states_at_300_K_per_cm3": 1.1e+19, "conduction_bottom_at": "zone-boundary point k = (0.5, 0, 0.5)", "distance_to_the_next_conduction_band_eV": 0.81, "hole_mass_mₑ": 0.3, "hole_masses_by_direction_mₑ": {"in the ab plane": 0.24, "along c": 0.56}, "hole_density_of_states_mass_mₑ": 1.9, "effective_density_of_valence_states_at_300_K_per_cm3": 6.7e+19, "valence_top_at": "near k = (0.12, 0, 1.08)", "distance_to_the_next_valence_band_eV": 2.05}, "ground_state": {"method": "r²SCAN", "program": "dft", "energy_above_hull_meV_per_atom": 68, "magnetic_order": "none"}, "notes_on_the_results": {"notes": ["The remaining notes are on the crystal's structure and ground state.", "Another structure of this formula, one from Alexandria in space group R-3m, lies 64 meV per atom below the crystal.", "Another structure of this formula, a measured one (COD 1528768) in space group Pnma, lies 31 meV per atom below the crystal.", "In r²SCAN, a gap as narrow as this crystal's is often half the real one, or less."]}, "run_times": {"this_property": ["r²SCAN single point with band energies, 6 runs (2 atoms, 448 k-points): from 5 s (bands at 1 k-point) to 10 s (bands at 320 k-points) on 4 vCPUs (AMD EPYC), summing to 49 s.", "BoltzTraP2, band interpolation and Boltzmann transport (2 atoms, 2 bands, 635 irreducible k-points): 13 s on 4 vCPUs (Intel Xeon).", "Together these used 4.1 vCPU-minutes."]}}